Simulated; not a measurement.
{"formula": "Mg2HfPt3", "space_group": "P-3m1", "property": "orbital make-up of the electronic states", "method": {"name": "r²SCAN, with Löwdin's projections of the states", "program": "our DFT code", "known_error": "In our tests on 61 crystals, our DFT code and VASP agreed within 0.05 eV on a centre and 1 point on a share nine times in ten, but another choice of orbitals often changes a share by 10 to 60% of itself, and typically moves a centre by 0.1 eV, or by 0.3 for an early metal's d and 0.7 for a metal's p."}, "notes": ["Our DFT code projects the states on free atoms' orbitals, made orthogonal by Löwdin's method, and our own script averages over energy, so counts and shares are approximate.", "A shell's centre is the mean energy of the middle 80% of its filled states, over all its element's atoms, and its marks are the means around their 10% and 90% points. Its count includes its share of the bonds, so a formally empty shell has one too.", "Energies are from the Fermi level, and states are counted down to −12 eV, or −17 for Hf 5d. A shell may have gaps between its marks, so its centre is a mean and needn't be a level. Weight in a distant band can pull a mark far out, and the centre too.", "Densities of states are of both spins, and are converged to about 5%, except beside narrow peaks and in dips. Those at the Fermi level are averaged over about 0.1 eV, so beside a steep edge they take in its tail.", "The rest of the states lies in shells that aren't named, such as most elements' outer s, or in no orbital, as between the atoms. Most metals' empty p shells aren't projected on, so their neighbours' counts and shares take in part of that weight.", "These states are calculated without spin–orbit coupling, which would split Hf 5d and Pt 5d."], "structure": {"cell": {"a": 4.561, "c": 11.085}, "sites": [["Mg", "1a", 0, 0, 0], ["Mg", "1b", 0, 0, 0.5], ["Mg", "2d", "1/3", "2/3", 0.158], ["Hf", "2d", "1/3", "2/3", 0.6689], ["Pt", "2c", 0, 0, 0.2514], ["Pt", "2d", "1/3", "2/3", 0.4117], ["Pt", "2d", "1/3", "2/3", 0.9122]], "relaxed_in": "r²SCAN", "starting_structure": "a calculated one from the Alexandria database"}, "values": {"filled_shells": {"Hf 5d": {"electrons_per_atom": 3.1, "centre_eV": -3.64, "lower_mark_eV": -5.8, "upper_mark_eV": -0.5}, "Pt 5d": {"electrons_per_atom": 9.2, "centre_eV": -3.7, "lower_mark_eV": -5.2, "upper_mark_eV": -2.1}}, "states_at_the_fermi_level_per_eV_per_atom": 0.43, "mean_states_per_eV_per_atom_in_ranges_from_the_fermi_level": {"−1.5 to 0 eV": 0.36, "−0.3 to 0 eV": 0.45, "0 to 0.3 eV": 0.42, "0 to 1.5 eV": 0.39}, "shares_at_the_fermi_level_percent": {"Pt 5d": 32, "Hf 5d": 30, "the rest": 38}, "states_at_the_fermi_level_per_eV_per_atom_of_its_element": {"Hf 5d": 0.79, "Pt 5d": 0.27}}, "ground_state": {"method": "r²SCAN", "program": "our DFT code", "energy_above_hull_meV_per_atom": 24, "magnetic_order": "none"}, "notes_on_the_results": {"notes": ["Within 1.5 eV of the Fermi level the density of states, per eV and atom and averaged over about 0.1 eV, is highest (0.55) at −0.60 eV. It stays above half of that from −0.78 to +1.48 eV. Within 1.5 eV of the Fermi level it is lowest (0.22) at −1.20 eV."]}, "run_times": {"this_property": ["Our DFT code, r²SCAN single point with density of states (12 atoms, 324 k-points, 1,734-point k-mesh for the density of states): 27 s on 16 vCPUs (AMD EPYC)."]}}